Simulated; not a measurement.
{"what": "Modifying a surface, as before an etch: added I, on bare W(110)", "coverage": "4 I atoms in the cell, which is 4.7 per nm², or 1/3 for each (1×1) cell of the unreconstructed face", "series": "The coverage changes, through 1, 3, 4, 6 and 9 in the cell.", "method": "Plane-wave PAW DFT in our DFT code, with a smooth cutoff centred on 570 eV, a shifted 4×4 mesh, a dipole correction, and Gaussian smearing of 0.2 eV, extrapolated to zero. Slabs and gases were relaxed in r²SCAN+rVV10. RPBE and rev-vdW-DF2 are single points on the r²SCAN+rVV10 structures and lattice, and of those only rev-vdW-DF2 has dispersion. The cell keeps the untreated lattice, so a modified layer can be strained. Energies have no zero-point, thermal or spin–orbit terms, and none is a barrier. Each slab's energy had a search for lower electronic states, spin-polarised ones included. Each gas is the lowest of a few shapes, in each functional's own lowest spin, which needn't be the measured ground state.", "starting_surface": "W₆₀, over 84.8 Å². The slab was cut from the bulk crystal, with 5 atomic layers. The lowest 2 are held at the bulk's places.", "search": "Basin hopping with short anneals, on the learned potentials PET-MAD-XS and PET-MAD-S (1.6), which have no spin, tried 8,472 structures, with the added atoms on the surface, in its bonds and beneath it. The lowest structures with other added elements were also tried here, first on a learned potential. The surface's own atoms could move, but none was added or lost. A structure didn't count if a molecule had come off, if two like added atoms had bonded, if one lay among the held atoms, or if it stood over 6 Å above the starting top. DFT calculated 12 of them and relaxed 3, with PET-MAD-S choosing the optimiser's steps. DFT ranked them without spin, apart from the few that had a search for lower states. The lowest in this cell needn't be the real surface's form, nor one that it can reach.", "known_errors": "This kind's check against measurements passed for structures, and missed for energies and levels. In r²SCAN+rVV10, 25 bond lengths of adatoms on metals, Si and Ge were off by a mean 1.3% (0.03 Å), and the commonest site was right in all 30 layers, though for I on Ni(100) the lowest structure was a rebuilt one, and not the measured overlayer. It overbound H, O, Cl and I on metals by a mean 12% of the bond to the free atom (0.41 eV in 14 cases, against a mark of 8%), and by 28% in the four with a halogen. On those 14, rev-vdW-DF2 erred by 12% and RPBE by 5%. They take the lowest calculated coverage, which can be below the measured one. In r²SCAN+rVV10, eight changes of a work function, ionisation energy or electron affinity were off by a mean 38% (0.51 eV, against a mark of 25%), and 11 of 12 measured signs were right. The largest error was 87% (2.6 eV), for O on diamond, where the search found a rebuilt layer that the real surface needn't have. Against nine measured enthalpies of reactions among main-group gases, the bare electronic energies were off by a mean 2% (0.16 eV) in r²SCAN+rVV10, 8% in RPBE, 5% in rev-vdW-DF2 and 2% in HSE06. Against four of tungsten's fluorides, which also lack spin–orbit coupling, r²SCAN+rVV10 overbound by a mean 7% (0.9 eV). Removal energies haven't been checked against measurements, and aren't etch rates. They can jump by several eV between coverages, with how well the hole heals. Of about 1,600 whose remaining atoms another calculation also reached, a fifth were over 10% lower with the rest in its lowest known form. RPBE's removal energies can be far below the others'. In one test each on Si, TiN and HfO₂, relaxing the slabs in RPBE at its own volume raised them by 1, 5 and 19% (up to 0.65 eV), which closed under a fifth of that difference. A second search, twice as hard and from another seed, ended over 0.05 eV a cell above or below the first in 3 of 78 plain overlayers, and in 33 of 76 rebuilt layers. Those 33 differed by a median 3% of the mean reaction energy (0.04 eV), and four by over 10%. On the same structures and one k-point, VASP differed from our DFT code by a mean 0.7% in both 173 reaction energies (0.01 eV) and 100 removal energies (0.03 eV).", "lowest_structure_in_r²SCAN+rVV10": "The added atoms lie on the surface, and break none of its back bonds.", "reaction_energies_eV (negative is downhill)": [{"reaction": "1/2 I₂(g) → I(surface)", "mean_from_the_starting_surface": {"r²SCAN+rVV10": -2.72, "RPBE": -1.9, "rev-vdW-DF2": -2.48}, "methods_on_its_sign": "they agree", "mean_from_3_to_4_in_the_cell": {"r²SCAN+rVV10": -2.69, "RPBE": -1.82, "rev-vdW-DF2": -2.49}}, {"reaction": "I(g) → I(surface)", "mean_from_the_starting_surface": {"r²SCAN+rVV10": -3.76, "RPBE": -2.9, "rev-vdW-DF2": -3.6}, "methods_on_its_sign": "they agree"}, {"reaction": "HI(g) → I(surface) + 1/2 H₂(g)", "mean_from_the_starting_surface": {"r²SCAN+rVV10": -2.67, "RPBE": -1.86, "rev-vdW-DF2": -2.47}, "methods_on_its_sign": "they agree"}], "taking_off_an_atom": {"about": "The energy to take one atom of the surface into the gas, alone or with ligands from within 5 Å. PET-MAD-S ranked up to 12 unlike atoms that have enough within that reach, mostly with only their own and the nearest others, and DFT relaxed what the easiest of those left behind. That had no further search, so each value is an upper bound on its reaction's energy in this cell. A lone atom was taken from a modified site. Bonds and moves are net changes, since a like atom can drop into the hole. Only these products were tried.", "from_this_surface": [{"leaves_as": "W(g)", "its_unpaired_electrons_in_r²SCAN+rVV10": 6, "energy_eV": {"r²SCAN+rVV10": 9.86, "RPBE": 9.0, "rev-vdW-DF2": 10.15}, "methods_on_the_sign": "they agree", "bonds_cut": {"W–W": 6, "W–I": 1}, "net_bonds_gained_by_the_rest": {"W–I": 1}, "atoms_tried": 3, "largest_move_of_the_rest_Å": 1.16}, {"leaves_as": "WI₄(g)", "its_unpaired_electrons_in_r²SCAN+rVV10": 2, "energy_eV": {"r²SCAN+rVV10": 12.32, "RPBE": 8.98, "rev-vdW-DF2": 11.59}, "methods_on_the_sign": "they agree", "bonds_cut": {"W–W": 6, "W–I": 11}, "its_ligands": "It had 1 of its 4 ligands, and took 3 from other atoms.", "atoms_tried": 1, "largest_move_of_the_rest_Å": 0.09}], "from_the_starting_surface": [{"leaves_as": "W(g)", "its_unpaired_electrons_in_r²SCAN+rVV10": 6, "energy_eV": {"r²SCAN+rVV10": 10.45, "RPBE": 9.5, "rev-vdW-DF2": 10.59}, "methods_on_the_sign": "they agree", "bonds_cut": {"W–W": 6}, "atoms_tried": 1, "largest_move_of_the_rest_Å": 0.06}]}, "the_modified_layer": {"about": "All in r²SCAN+rVV10, as means over each group. For the surface's own atoms, two numbers are the values before and after the modification. Bonds are judged by distance. A back bond joins two of the starting surface's atoms, other than H and terminal groups, and counts as broken once it's 25% longer or another atom has gone into it. ICOHP (more negative for a stronger covalent bond, and not a bond energy) and the bond order ICOBI come from our DFT code's own, still provisional projection, and compare only between bonds of the same elements. Bader's charges are left out where their basins are in doubt. Löwdin's depend on the projection, and show only trends.", "added_atoms": [{"atoms": "4 I, bonded to 3 W", "height_over_those_Å": 2.33, "Bader_charge_e": -0.43, "Löwdin_charge_e": -0.01, "I–W": {"length_Å": 2.869, "range_Å": [2.8, 2.93], "ICOHP_eV": -1.89, "ICOBI": 0.34}}], "lowest_and_highest_added_atom_over_the_starting_top_Å": [2.34, 2.34], "mean_distance_to_the_nearest_like_added_atom_Å": {"I": 4.07}, "the_surface's_atoms": [{"atoms": "12 W, bonded to 1 I of the added atoms", "rise_Å": 0.02, "Bader_charge_e": [-0.07, 0.09], "change_of_Löwdin_charge_e": 0.01, "back_bonds_an_atom": {"before": 6.0, "kept": 6.0}, "kept_back_bonds": {"to": "W", "length_Å": [2.717, 2.723], "ICOHP_eV": [-2.6, -2.53], "ICOBI": [0.621, 0.591]}}], "broken_back_bonds_in_the_cell": 0}, "levels_eV": {"work_function_before_and_after": {"r²SCAN+rVV10": [4.93, 4.04], "RPBE": [4.64, 3.82], "rev-vdW-DF2": [5.0, 4.12]}, "its_change": {"r²SCAN+rVV10": -0.89, "RPBE": -0.82, "rev-vdW-DF2": -0.88}}, "other_structures": {"others_that_r²SCAN+rVV10_relaxed_to_within_0.01_to_0.2_eV_a_cell": 2}, "structure": {"about": "Relaxed in r²SCAN+rVV10, in Cartesian Å, and without its 36 deepest atoms.", "cell": [[10.485, 0.0, 0.0], [-3.813, 8.088, 0.0], [0.0, 0.0, 28.0]], "added": ["I 5.91 6.08 13.22", "I 6.00 2.01 13.22", "I 0.67 6.08 13.22", "I 0.76 2.01 13.22"], "others": ["W 4.31 2.04 10.90", "W -0.94 2.04 10.89", "W 7.61 6.05 10.89", "W 2.37 6.05 10.89", "W 7.17 3.35 10.89", "W -0.49 4.74 10.89", "W 1.92 3.35 10.89", "W 4.75 4.74 10.89", "W 5.21 7.46 10.88", "W 1.46 0.63 10.88", "W -0.03 7.46 10.88", "W 6.70 0.63 10.88", "W 6.20 5.39 8.71", "W 0.96 5.39 8.71", "W 5.71 2.70 8.71", "W 0.47 2.70 8.71", "W 0.00 0.00 8.71", "W 5.24 0.00 8.71", "W 2.85 1.35 8.70", "W 3.83 6.74 8.70", "W 8.09 1.35 8.70", "W -1.42 6.74 8.70", "W -1.91 4.04 8.70", "W 3.34 4.04 8.70"]}, "run_times": ["r²SCAN+rVV10 relaxation of the starting surface in our DFT code, with other functionals' single points (60 atoms): 1,754 s on 16 vCPUs (AMD EPYC).", "r²SCAN+rVV10 relaxations of a gas in our DFT code, with other functionals' single points, 6 runs (1 to 5 atoms): 29 to 1,217 s each on 8 vCPUs (AMD EPYC).", "relaxations with the treatment undone, on the learned potential PET-MAD-S (1.6): 19 s on 32 vCPUs (Intel Xeon).", "r²SCAN+rVV10 relaxations of the surfaces that products leave behind, in our DFT code, with other functionals' single points, 2 runs (59 to 63 atoms): 633 to 5,808 s each on 32 vCPUs (AMD EPYC, Intel Xeon).", "basin hopping on the learned potentials PET-MAD-XS and PET-MAD-S (1.6), 2 runs (64 atoms): 541 to 803 s each on 16 vCPUs (AMD EPYC, Intel Xeon).", "r²SCAN+rVV10 relaxations of a coverage's candidates in our DFT code, with other functionals' single points (64 atoms): 2,250 s on 32 vCPUs (AMD EPYC).", "relaxations with a learned potential, and not DFT (64 atoms): 1 s on one shared H100."]}